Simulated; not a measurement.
{"formula": "Sr2Pt3Al5", "space_group": "Ibam", "property": "orbital make-up of the electronic states", "method": {"name": "r²SCAN, with Löwdin's projections of the states", "program": "our DFT code", "known_error": "In our tests on 61 crystals, our DFT code and VASP agreed within 0.05 eV on a centre and 1 point on a share nine times in ten, but another choice of orbitals often changes a share by 10 to 60% of itself, and typically moves a centre by 0.1 eV, or by 0.3 for an early metal's d and 0.7 for a metal's p."}, "notes": ["Our DFT code projects the states on free atoms' orbitals, made orthogonal by Löwdin's method, and our own script averages over energy, so counts and shares are approximate.", "A shell's centre is the mean energy of the middle 80% of its filled states, over all its element's atoms, and its marks are the means around their 10% and 90% points. Its count includes its share of the bonds, so a formally empty shell has one too.", "Energies are from the Fermi level, and states are counted down to −12 eV, or −17 for Al 3p. A shell may have gaps between its marks, so its centre is a mean and needn't be a level. Weight in a distant band can pull a mark far out, and the centre too.", "Densities of states are of both spins, and are converged to about 5%, except beside narrow peaks and in dips. Those at the Fermi level are averaged over about 0.1 eV, so beside a steep edge they take in its tail.", "The rest of the states lies in shells that aren't named, such as most elements' outer s, or in no orbital, as between the atoms. Most metals' empty p shells aren't projected on, so their neighbours' counts and shares take in part of that weight.", "The empty d shell of Sr is projected on for the shares, and not for the counts.", "The d shell of Sr is wide enough to take in part of the neighbours' states, so its weight at the Fermi level can be too high.", "These states are calculated without spin–orbit coupling, which would split Pt 5d."], "values": {"filled_shells": {"Pt 5d": {"electrons_per_atom": 9.1, "centre_eV": -3.78, "lower_mark_eV": -5.1, "upper_mark_eV": -2.3}, "Al 3p": {"electrons_per_atom": 2.3, "centre_eV": -3.04, "lower_mark_eV": -6.7, "upper_mark_eV": -0.5}}, "states_at_the_fermi_level_per_eV_per_atom": 0.38, "mean_states_per_eV_per_atom_in_ranges_from_the_fermi_level": {"−1.5 to 0 eV": 0.44, "−0.3 to 0 eV": 0.39, "0 to 0.3 eV": 0.39, "0 to 1.5 eV": 0.38}, "shares_at_the_fermi_level_percent": {"Al 3p": 48, "Sr 4d": 22, "Pt 5d": 16, "the rest": 14}, "states_at_the_fermi_level_per_eV_per_atom_of_its_element": {"Sr 4d": 0.42, "Pt 5d": 0.2, "Al 3p": 0.37}}, "structure": {"cell": {"a": 10.576, "b": 12.584, "c": 5.962}, "sites": [["Sr", "8j", 0.2301, 0.3629, 0], ["Pt", "4a", 0, 0, 0.25], ["Pt", "8j", 0.1075, 0.6365, 0], ["Al", "4b", 0.5, 0, 0.25], ["Al", "8g", 0, 0.2224, 0.25], ["Al", "8j", 0.1558, 0.0973, 0]], "relaxed_in": "r²SCAN", "starting_structure": "a calculated one from the Alexandria database"}, "ground_state": {"method": "r²SCAN", "program": "our DFT code", "energy_above_hull_meV_per_atom": 59, "magnetic_order": "none"}, "notes_on_the_results": {"notes": ["Within 1.5 eV of the Fermi level the density of states, per eV and atom and averaged over about 0.1 eV, is highest (0.52) at −0.80 eV. Within 1.5 eV of the Fermi level it is lowest (0.26) at the upper end of that range."]}, "run_times": {"this_property": ["Our DFT code, r²SCAN single point with density of states, 2 runs (20 atoms, 7×7×7 k-mesh, 13×13×13 k-mesh for the density of states): 98 s to 1.9 min each on 16 vCPUs (AMD EPYC).", "Of these, the runs added for the analysis of the shells (methods run: r²SCAN) used 30 vCPU-minutes.", "Of these, the runs added for the analysis of the Fermi level (methods run: r²SCAN) used 26 vCPU-minutes.", "A calculation may also rest on runs that weren't added for it."]}}